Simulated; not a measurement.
{"material": "amorphous HfSiO₄", "defect": "Ce in place of Hf", "method": "These results are calculated by density functional theory, in the hybrid HSE06 unless a key names another functional. The film is modelled by 6 periodic cells, with no surface, which were chosen from 8 for a low energy, a wide gap and few dangling bonds. First the learned potential PET-MAD-S 1.6 quenched them from the melt at about 70 K/ps, with springs to keep hot anions from pairing. r²SCAN then aged each by keeping whichever of over 100 local disturbances lowered it, and r²SCAN+rVV10 relaxed it to zero stress. Plain r²SCAN then relaxed its atoms once more. Each site is a random Hf atom of a cell. The film only relaxes about the defect, and isn't melted or annealed with it, so an impurity that was there during growth may be bonded otherwise. Our plane-wave PAW DFT code relaxed each charge at fixed volume and spin, first in r²SCAN (500 eV) from distorted starts and from the neighbouring charges' structures, and then in HSE06 (450 eV) from the best of those, at Γ. Spin–orbit coupling and zero-point motion are left out. Charged cells have Kumagai and Oba's correction, and vertical levels that of Gake et al., both in our own code, with the film's dielectric constants from perturbation theory in r²SCAN, at Γ in one to three of its cells.", "known_error": "In our tests, mostly on vacancies, H and main-group guests in oxides and nitrides, a site's thermodynamic level in HSE06 moved by 0.05 eV in VASP at the same structures (root mean square), by 0.2 in a cell four times as large, and by 0.2 with 60% more starts, which moved a mean of six sites by 0.1. Most hardly moved, and a few by 1 eV or more. Those starts moved HSE06's vertical levels by 0.4 eV, and formation energies in both HSE06 and r²SCAN by 0.2, apart from two sites in Si₃N₄. Where we compared them, HSE06's gaps of such cells lay from about 1.5 eV under measured ones (SiO₂ and AlN) to about 1 over (Nb₂O₅), so whether a level near an edge is in a real film's gap isn't settled.", "check_against_measurements": "In HSE06, eleven vertical levels in amorphous oxides were 0.9 eV from measured absorption, photoemission and detrapping energies (root mean square), which misses our bar of 0.6, though an absorption also has the attraction that these leave out. The error in a change was 1.2 eV, against 2.1 for predicting none. HSE06's thermodynamic levels in two silicate glasses failed against redox potentials in melts: under 80% of pairs were in order, and changes were worse than predicting none. A melt compensates each charge and these cells don't, and the errors follow the defect's charge, by about 1 eV for each unit.", "definitions": "A level is the Fermi level at which two relaxed charges are equal in energy, whatever barrier lies between them. A vertical level keeps the atoms of its first charge, and has no attraction between electron and hole. Each method's edges are its own highest filled and lowest empty levels of the same cell with nothing added. They can be tail states, and they and the film's own traps can lie on the miscoordinated atoms that a fast quench leaves. U is the level at which a charge gains an electron less that at which it loses one. It is given only at sites where every carrier is on or beside the defect, and the spin on the Ce changes in both steps with no bond between anions made or broken, so its mean needn't be the difference of the mean levels. A carrier counts as spread if under about half of it lies in a sphere of 15 atoms' volume. So small a cell can't hold a shallow, hydrogen-like state. A state with no unpaired electron is spin-restricted. Each method has its own state of each charge, which is the lowest that it found, except that one with a spread carrier has to be 0.7 eV lower to count, and one with a carrier trapped elsewhere 0.5 eV. Charges that weren't tried can be lower, as the film itself can trap further carriers. A bond is any contact within 0.45 Å of the covalent radii's sum that no third atom bridges at over 80°. Formation energies have the Fermi level at the method's own valence edge, and exchange atoms with fcc Ce and hcp Hf. They leave out what the glass itself gained, where undoing the defect shows a gain. If the Ce held all the change, its formal valence would be the charge plus 4. An atom's spin or share is that in its Voronoi cell.", "charges_tried": ["+1", "0", "−1"], "site": "2 of 6", "place_angstrom": [2.91, 9.06, 1.54], "bonds_of_the_Hf_that_was_there_in_r2scan": "O at 1.98, O at 2.00, O at 2.01, O at 2.07, O at 2.15, O at 2.36 Å", "the_host_cells_atoms_by_number_of_bonds_in_r2scan": {"Hf": {"5": 3, "6": 8, "7": 5, "8": 2}, "O": {"2": 35, "3": 32, "4": 5}, "Si": {"4": 18}}, "structure_before_relaxing_made_from_the_r2scan_host": {"lattice_angstrom": [[11.216, -0.168, -0.146], [-0.168, 11.274, -0.493], [-0.139, -0.49, 11.715]], "positions_angstrom": {"Hf1": [1.93, 1.25, 8.39], "Hf2": [10.09, 8.39, 4.92], "Hf3": [0.16, 4.84, 1.02], "Hf4": [9.53, 5.81, 10.0], "Hf5": [2.87, 10.13, 9.76], "Hf6": [6.29, 4.38, 2.33], "Hf7": [3.73, 6.86, 9.02], "Hf8": [10.75, 9.46, 1.72], "Hf9": [5.75, 0.67, 1.84], "Hf10": [1.45, 8.65, 7.02], "Hf11": [9.83, 2.53, 3.53], "Hf12": [9.43, 9.12, 8.58], "Hf13": [6.83, 5.53, 8.17], "Hf14": [1.08, 7.36, 10.75], "Hf15": [6.08, 7.21, 0.32], "Hf16": [0.97, 0.13, 5.03], "Hf17": [6.47, 8.53, 9.3], "O18": [9.74, 5.62, 2.14], "O19": [7.27, 0.01, 6.18], "O20": [1.06, 9.47, 5.3], "O21": [1.35, 10.7, 2.19], "O22": [5.61, 6.73, 10.04], "O23": [9.31, 8.12, 2.23], "O24": [11.22, 6.27, -0.28], "O25": [7.49, 9.39, 7.6], "O26": [4.58, 8.04, 1.12], "O27": [2.6, 1.83, 1.89], "O28": [9.45, 2.21, 8.17], "O29": [4.78, 4.81, 3.42], "O30": [7.71, 4.03, 3.76], "O31": [6.89, 4.81, 6.34], "O32": [3.09, 2.79, 7.92], "O33": [0.94, 1.02, 6.74], "O34": [7.64, 3.45, 0.33], "O35": [2.51, 5.75, 4.5], "O36": [10.19, -0.3, 8.95], "O37": [7.93, 9.89, 9.94], "O38": [8.47, 1.25, 4.09], "O39": [7.17, 4.47, 9.86], "O40": [9.7, 3.88, 11.03], "O41": [3.83, 0.64, 9.33], "O42": [7.16, 6.43, 2.04], "O43": [5.62, 9.14, 5.75], "O44": [0.48, 1.97, 9.48], "O45": [6.55, 2.37, 5.43], "O46": [9.89, 2.95, 1.48], "O47": [4.76, 4.96, 8.35], "O48": [11.25, 4.01, 7.08], "O49": [0.69, 6.78, 6.68], "O50": [2.0, 0.77, -0.49], "O51": [8.05, 7.11, 8.97], "O52": [5.71, 2.35, 10.27], "O53": [11.26, 1.35, 3.76], "O54": [1.95, -0.84, 8.53], "O55": [7.51, 0.28, 1.08], "O56": [3.42, 7.96, 6.87], "O57": [9.55, 10.2, 0.39], "O58": [0.28, 7.05, 3.86], "O59": [8.51, 6.8, -0.02], "O60": [8.97, 4.82, 8.13], "O61": [2.76, 0.8, 4.42], "O62": [4.92, 6.66, 5.15], "O63": [4.0, 4.26, 5.93], "O64": [10.4, 7.92, 9.88], "O65": [4.52, 8.95, 9.31], "O66": [2.79, 6.28, 10.58], "O67": [2.41, 8.95, 11.32], "O68": [0.91, 8.43, 1.08], "O69": [9.02, 3.35, 5.86], "O70": [3.8, 10.9, 1.83], "O71": [0.2, 5.91, 9.16], "O72": [5.77, 7.29, 7.58], "O73": [6.1, 0.27, 3.76], "O74": [1.98, 8.13, 9.0], "O75": [10.45, 9.96, 3.64], "O76": [1.57, 5.7, 2.08], "O77": [9.32, 1.36, 10.7], "O78": [4.89, 0.57, -0.14], "O79": [2.42, 5.34, 7.86], "O80": [9.3, 6.49, 4.73], "O81": [10.82, 4.25, 3.93], "O82": [3.54, 2.85, -0.38], "O83": [6.97, 9.04, -0.13], "O84": [8.25, 8.99, 5.14], "O85": [5.72, 2.57, 1.97], "O86": [-0.79, 8.85, 7.06], "O87": [5.74, 5.06, 0.31], "O88": [2.63, 7.98, 3.17], "O89": [1.11, 3.29, 0.37], "Si90": [7.08, 0.92, 4.85], "Si91": [2.23, 2.15, 0.32], "Si92": [10.29, 5.73, 3.76], "Si93": [9.19, 3.06, 0.0], "Si94": [7.47, 3.69, 5.36], "Si95": [4.91, 7.8, 6.26], "Si96": [8.21, -0.95, 0.35], "Si97": [8.7, 6.79, 1.59], "Si98": [3.6, 4.21, 7.48], "Si99": [6.42, 3.61, 10.97], "Si100": [4.05, 5.35, 4.75], "Si101": [7.13, 9.71, 6.02], "Si102": [10.17, 1.27, 9.29], "Si103": [1.81, 6.64, 3.36], "Si104": [4.61, 1.87, -1.09], "Si105": [2.7, 0.56, 2.85], "Si106": [0.77, 5.55, 7.69], "Si107": [9.69, 3.58, 7.34], "Ce108": [2.91, 9.06, 1.54]}}, "gap_in_hse06_ev": 6.01, "gap_in_r2scan_ev": 4.84, "levels": [{"charges": "+1/0", "above_valence_edge_in_hse06_ev": 0.85, "below_conduction_edge_in_hse06_ev": 5.16, "above_valence_edge_in_r2scan_ev": 0.21, "notes_on_hse06": ["Here the spin changes on the atoms beside the Ce, and hardly on the Ce itself."]}, {"charges": "0/−1", "above_valence_edge_in_hse06_ev": 3.31, "below_conduction_edge_in_hse06_ev": 2.7, "above_valence_edge_in_r2scan_ev": 2.89}], "vertical_levels": [{"from_charge": "+1", "to_charge": "0", "above_valence_edge_in_hse06_ev": 2.59, "below_conduction_edge_in_hse06_ev": 3.42}, {"from_charge": "0", "to_charge": "−1", "above_valence_edge_in_hse06_ev": 4.68, "below_conduction_edge_in_hse06_ev": 1.33}, {"from_charge": "−1", "to_charge": "0", "above_valence_edge_in_hse06_ev": 1.98, "below_conduction_edge_in_hse06_ev": 4.03}], "states_in_hse06": [{"charge": "+1", "unpaired_electrons": 1, "carriers": "on or beside the defect", "lowest_of_the_charges_tried_at_fermi_levels": "below 0.85 eV", "formation_energy_in_r2scan_ev": 0.72, "correction_included_in_hse06_ev": 0.12, "bonds_of_the_added_Ce": "O at 2.03, O at 2.07, O at 2.21, O at 2.26, O at 2.54, O at 2.68, O at 2.82 Å", "atoms_with_most_spin": [{"atom": "O68", "spin": 0.53, "from_the_added_atom_angstrom": 2.5, "bonds": "Hf at 2.08, Hf at 2.12, Ce at 2.54 Å"}, {"atom": "O24", "spin": 0.41, "from_the_added_atom_angstrom": 4.0, "bonds": "Hf at 2.06, Hf at 2.08, Hf at 2.25 Å"}], "other_minima": [{"uncorrected_energy_over_this_in_hse06_ev": -0.08, "unpaired_electrons": 1, "carriers": "some trapped elsewhere in the film"}, {"uncorrected_energy_over_this_in_hse06_ev": 0.77, "unpaired_electrons": 1}], "unpaired_electrons_tried_in_either_method": [1], "starts": {"HSE06": 3, "r²SCAN": 9}, "largest_force_ev_per_angstrom": 0.04, "relaxed_positions_of_atoms_that_moved_over_0.15_angstrom": {"Hf12": [9.41, 9.25, 8.48], "Hf14": [0.96, 7.53, 10.61], "Hf15": [6.38, 7.05, 0.2], "O21": [1.25, 10.6, 2.06], "O24": [11.25, 6.41, -0.19], "O26": [5.0, 7.81, 1.27], "O27": [2.55, 1.64, 1.67], "O40": [9.8, 3.98, 11.09], "O42": [7.27, 6.29, 2.06], "O44": [0.44, 2.15, 9.36], "O46": [10.03, 3.0, 1.48], "O50": [2.0, 0.98, -0.87], "O61": [2.74, 0.7, 4.21], "O66": [2.83, 6.62, 10.83], "O67": [2.1, 9.18, 11.26], "O68": [0.66, 8.31, 0.95], "O70": [3.81, 10.79, 1.68], "O79": [2.39, 5.34, 8.01], "O89": [1.25, 3.41, 0.31], "Si91": [2.3, 2.2, 0.16], "Si105": [2.66, 0.37, 2.66], "Ce108": [3.15, 8.66, 1.29]}}, {"charge": "0", "unpaired_electrons": 0, "lowest_of_the_charges_tried_at_fermi_levels": "above 0.85 eV and below 3.31 eV", "formation_energy_in_r2scan_ev": 0.93, "bonds_of_the_added_Ce": "O at 2.07, O at 2.09, O at 2.15, O at 2.27, O at 2.30, O at 2.64 Å", "unpaired_electrons_tried_in_either_method": [0], "starts": {"HSE06": 1, "r²SCAN": 8}, "largest_force_ev_per_angstrom": 0.036, "relaxed_positions_of_atoms_that_moved_over_0.15_angstrom": {"Hf15": [6.29, 7.11, 0.25], "O26": [4.86, 7.9, 1.21], "O27": [2.47, 1.82, 1.75], "O50": [2.02, 0.94, -0.76], "O66": [2.78, 6.45, 10.72], "O67": [2.27, 9.11, 11.29], "O88": [2.68, 7.89, 3.29], "O89": [1.2, 3.42, 0.21], "Si91": [2.27, 2.23, 0.19], "Ce108": [3.04, 8.89, 1.51]}}, {"charge": "−1", "unpaired_electrons": 1, "carriers": "on or beside the defect", "lowest_of_the_charges_tried_at_fermi_levels": "above 3.31 eV", "formation_energy_in_r2scan_ev": 3.82, "correction_included_in_hse06_ev": 0.18, "bonds_of_the_added_Ce": "O at 2.18, O at 2.20, O at 2.36, O at 2.37, O at 2.48, O at 2.89, O at 2.95 Å", "atoms_with_most_spin": [{"atom": "Ce108", "spin": 0.99}], "unpaired_electrons_tried_in_either_method": [1], "starts": {"HSE06": 1, "r²SCAN": 8}, "largest_force_ev_per_angstrom": 0.038, "relaxed_positions_of_atoms_that_moved_over_0.15_angstrom": {"Hf3": [0.27, 4.94, 0.98], "Hf14": [0.97, 7.58, 10.73], "Hf15": [6.4, 7.04, 0.22], "O18": [9.91, 5.64, 2.18], "O21": [1.22, 10.84, 2.18], "O23": [9.35, 8.14, 2.39], "O26": [5.1, 7.72, 1.32], "O27": [2.49, 1.81, 1.68], "O32": [3.08, 2.81, 8.08], "O33": [1.11, 1.01, 6.74], "O35": [2.47, 5.59, 4.57], "O39": [7.23, 4.55, 10.0], "O41": [3.96, 0.64, 9.23], "O42": [7.34, 6.26, 2.06], "O44": [0.41, 2.13, 9.35], "O46": [10.05, 2.98, 1.49], "O50": [2.04, 1.06, -0.88], "O52": [5.88, 2.3, 10.23], "O53": [11.22, 1.44, 3.91], "O59": [8.65, 6.89, 0.09], "O61": [2.77, 0.9, 4.26], "O66": [2.81, 6.59, 10.81], "O67": [2.08, 9.26, 11.23], "O68": [0.73, 8.45, 1.06], "O70": [3.79, 11.01, 1.71], "O82": [3.72, 2.9, -0.44], "O83": [7.01, 9.01, -0.28], "O88": [2.72, 7.92, 3.41], "O89": [1.28, 3.5, 0.18], "Si91": [2.32, 2.29, 0.14], "Si97": [8.84, 6.79, 1.71], "Si105": [2.66, 0.57, 2.7], "Ce108": [3.16, 8.75, 1.45]}}]}